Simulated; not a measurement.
{"formula": "Mg14MnCrO16", "space_group": "Pmmm", "property": "effective masses", "method": {"name": "r²SCAN+U without spin–orbit coupling or phonons, as the bare bands' conductivity masses, averaged over each edge's carriers at 300 K", "program": "The DFT code and BoltzTraP2 26.3.1"}, "notes": ["A carrier's mass is the harmonic mean over directions.", "The distance to the next band is the least at one k-point, among the states within 0.1 eV of the edge.", "The moments are held in their order, which a real crystal may have lost at 300 K. Another order, even of nearly the same energy, can halve or double a heavy mass.", "Values are capped at 50 mₑ. A heavier mass is only rough, and the interpolation's noise can make it far too light.", "The calculated cell is nearly 32 copies of a smaller one. That folds the bands, so the next band can be the same one, brought from another wavevector.", "These masses can depend strongly on the U, and with the same U two codes differed by a quarter in one of our tests. Real carriers in such a crystal may hop as small polarons, which are left out.", "The remaining notes are on the crystal's structure and ground state.", "In our tests on oxides, the gap in r²SCAN with a U missed measured ones by 0.5 eV on average, and was about as often too wide as too narrow.", "r²SCAN+U can choose the wrong magnetic order, or give one to a crystal that really has none."], "caution": "Some of these results are doubtful; see the notes after them.", "structure": {"cell": {"a": 4.22, "b": 8.42, "c": 8.57}, "sites": [["Mg", "1a", 0, 0, 0], ["Mg", "1e", 0, 0.5, 0], ["Mg", "2o", 0.5, 0.2501, 0], ["Mg", "2p", 0.5, 0.2518, 0.5], ["Mg", "2s", 0.5, 0, 0.2474], ["Mg", "2t", 0.5, 0.5, 0.2461], ["Mg", "4u", 0, 0.252, 0.2464], ["Mn", "1c", 0, 0, 0.5], ["Cr", "1g", 0, 0.5, 0.5], ["O", "1b", 0.5, 0, 0], ["O", "1d", 0.5, 0, 0.5], ["O", "1f", 0.5, 0.5, 0], ["O", "1h", 0.5, 0.5, 0.5], ["O", "2m", 0, 0.2478, 0], ["O", "2n", 0, 0.257, 0.5], ["O", "2q", 0, 0, 0.2438], ["O", "2r", 0, 0.5, 0.2346], ["O", "4v", 0.5, 0.2498, 0.2512]], "relaxed_in": "r²SCAN+U (U = 1.7 eV on Mn and 1 eV on Cr)", "starting_structure": "a calculated one from the Materials Project"}, "values": {"electron_mass_mₑ": 0.83, "electron_masses_by_direction_mₑ": {"along a": 0.65, "along b": 0.95, "along c": 0.99}, "electron_density_of_states_mass_mₑ": 0.69, "effective_density_of_conduction_states_at_300_K_per_cm3": 1.4e+19, "distance_to_the_next_conduction_band_of_its_spin_eV": 0.03, "hole_mass_mₑ": 12, "hole_masses_by_direction_mₑ": {"along a": 4.8, "along c": 34, "along b": "over 50"}, "hole_density_of_states_mass_mₑ": 10, "effective_density_of_valence_states_at_300_K_per_cm3": 8.5e+20, "distance_to_the_next_valence_band_of_its_spin_eV": 1.53}, "ground_state": {"method": "r²SCAN+U", "program": "dft", "energy_above_hull_meV_per_atom": 47, "magnetic_order": "antiferromagnetic"}, "notes_on_the_results": {"notes": ["Holes: 4.75 mₑ along a, 33.8 along c and 76 along b, with a harmonic mean of 11.9. Their density-of-states mass, with all bands and valleys, is 10.5 mₑ. At the edge's own wavevector, the next band of its spin lies 1.60 eV lower. Among the states within 0.1 eV of the edge, that vertical distance falls to about 1.53 eV.", "The gap of these bands, 1.49 eV, is well under HSE06's, 2.59, but HSE06 can overstate the gaps of such compounds, so either may be the nearer.", "The remaining notes are on the crystal's structure and ground state.", "The lowest calculated mixture of competing phases rests on the fitted energy of Mn, with which that metal's compounds are usually off by 0.1 eV for each of its atoms, and seldom by over 0.3. Alloys and other metal-rich compounds of Mn are left out in r²SCAN+U, and one of them might lower the mixture.", "In rougher runs, whose k-points may differ, another magnetic order lies only 0.2 meV per Mn or Cr atom below the one that is given, and has a gap in r²SCAN+U that is about 0.5 eV narrower."], "on_the_method": {"known_error": "We have no test on magnets or on bands as narrow as its holes', whose masses depend strongly on the functional and the U, and whose real carriers often hop as small polarons."}}, "run_times": {"this_property": ["r²SCAN+U single point with band energies, 7 runs (64 atoms, 96 k-points, spin-polarised): from 39 s (bands at 1 k-point) to 7.8 min (bands at 320 k-points) on 16 vCPUs (AMD EPYC), summing to 24 min.", "BoltzTraP2, band interpolation and Boltzmann transport (64 atoms, 6 bands, 317 irreducible k-points): 7 s on 4 vCPUs (Intel Xeon).", "Together these used 6.5 vCPU-hours."]}}